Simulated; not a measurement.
{"formula": "MgV2O4", "space_group": "C2/c", "property": "magnetic ground state among collinear orders", "method": {"name": "r²SCAN+U (U = 1 eV on V)", "program": "dft", "known_error": "On oxides and halides with a U in our tests, it told rightly whether a magnet has a net moment or is an antiferromagnet in 158 of 184, missed measured ordered moments by 0.3 μB on average, and gave an order to 10 of 11 that really have none. Its competing phases and elements may have used any of our builds. Put on one zero, their energies agreed within 0.13 meV per atom in nine of ten, but about one magnetic run in fifty ended in another state."}, "notes": ["The moments are spins alone, and a site's is that within a sphere whose radius is about 0.4 of its atom's shortest bond.", "A label such as V1 counts that element's sites, in the structure's order.", "In our tests on oxides, the gap in r²SCAN with a U missed measured ones by 0.5 eV on average, and was about as often too wide as too narrow.", "With a U, an order of the d orbitals can distort a crystal far more than it really does."], "caution": "Some of these results are doubtful; see the notes after them.", "values": {"magnetic_order": "antiferromagnetic", "kind_of_order_is_decided_in_this_method": true, "net_moment_μB_per_formula_unit": 0.0, "site_moments_μB": {"V1": [1.54, -1.54, 1.5, -1.5], "V2": [1.46, -1.46]}, "list_of_orders": [{"order": "the ground state's order (spins opposed in all of the V1–V1 pairs at 3.01 Å, half of the V2–V2 pairs at 3.59 Å and all at 3.71 Å)", "energy_meV_per_magnetic_atom": -6.3}, {"order": "spins opposed in all of the V1–V1 pairs at 3.01 Å, none of the V2–V2 pairs at 3.59 Å and all at 3.71 Å", "energy_meV_per_magnetic_atom": -3.6}, {"order": "spins opposed in all of the V1–V1 pairs at 3.01 Å, half of the V2–V2 pairs at 3.59 Å and none at 3.71 Å", "energy_meV_per_magnetic_atom": -3.1}, {"order": "parallel spins", "energy_meV_per_magnetic_atom": 0}]}, "structure": {"cell": {"a": 8.364, "b": 8.391, "c": 5.933, "beta": 134.43}, "sites": [["Mg", "4c", 0.25, 0.25, 0], ["V", "4a", 0, 0, 0], ["V", "4e", 0, 0.3701, 0.25], ["O", "8f", 0.0021, 0.2375, 0.5124], ["O", "8f", 0.2363, 0.0027, 0.9899]], "relaxed_in": "r²SCAN+U (U = 1 eV on V)", "starting_structure": "a calculated one from the Alexandria database"}, "ground_state": {"method": "r²SCAN+U", "program": "dft", "energy_above_hull_meV_per_atom": 64}, "notes_on_the_results": {"notes": ["By their coarse meshes of k-points, the list's energies can be several meV off.", "The crystal's structure is within 0.1 Å of space group Imma.", "The crystal's relaxation began in space group Imma with 14 atoms in the primitive cell, and didn't keep that symmetry.", "The crystal lies 64 meV per atom above another structure of this formula, one from the Materials Project in space group I4_1/a.", "Spins are opposed in all of the V1–V1 pairs at 2.97 Å and in half of the V1–V2 pairs at 3.44 Å.", "This is the lowest state found from 15 collinear starts. The list's distances and energies, per V, are from rougher runs with fewer k-points, on the structure relaxed from parallel spins. With the two compared states relaxed and with the full k-points, this state lies 15.0 meV per V below parallel spins. The list leaves out further states, from −3.1 up.", "The electrons with a U may settle in several states, and this is the lowest that a search found in this cell. The orbitals with a U have less symmetry than the starting structure, and the atoms were free to follow."]}}